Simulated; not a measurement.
{"formula": "BaV4O9", "space_group": "P2/c", "property": "surface energy and band edges", "of": {"face": "(1 0 0)", "termination": "half a plane of Ba, with O at 0.79 Å beneath it as cut"}, "method": {"name": "r²SCAN+U (U = 1 eV on V) on a slab, with HSE06 for the band edges that are marked so", "program": "dft", "known_error": "Magnets with a gap are untested, and on ten faces of other crystals ionisation energies were on average 0.8 eV too low in r²SCAN and 0.4 eV off in HSE06, and up to 1.7 and 1.1 too low. No slab in those tests had a U."}, "notes": ["The slab was started in the crystal's magnetic order, and no other was tried at the face.", "The moments are sizes, for each element's outermost atoms, however deep those lie. Each is within a sphere whose radius is about 0.4 of its atom's shortest bond, so a change in that bond at the face changes the value by that alone.", "The cut leaves half of one plane on each side, and a face that ends in a whole plane can have very different values.", "The cut breaks 25.8 Ba–O (2.74 to 3.28 Å) bonds per nm², for the two new faces together.", "In the slab's middle, the orbitals that have a U started from the crystal's own filling. Near its faces they went on from a thinner slab's, which had started from that too. The free atoms were slightly shaken. The outer ions' other fillings weren't searched, and one may lie lower.", "The slab is bare and stoichiometric. A learned potential (PET-OMat) chose its cut and starting positions, from which r²SCAN+U relaxed it, with its middle held. A reconstruction may have been missed.", "The remaining notes are on the crystal's structure and ground state.", "r²SCAN+U can choose the wrong magnetic order, or give one to a crystal that really has none.", "A U can give moments to a compound with one d electron that really has none, as it does the metal SrVO₃, and VO₂, whose ions really pair."], "caution": "Some of these results are doubtful; see the notes after them.", "values": {"surface_energy_J_per_m2": 0.54, "ionisation_energy_eV": 3.53, "electron_affinity_eV": 2.39, "ionisation_energy_hse06_eV": 4.53, "electron_affinity_hse06_eV": 1.97, "gap_at_face_eV": 1.13, "tensile_surface_stress_averaged_over_directions_N_per_m": -0.4, "outer_atoms_move_out_from_slab_middle_A": {"Ba": -0.52}, "moment_within_spheres_of_topmost_atoms_μB": {"V": 0.66}, "their_moment_within_spheres_in_the_crystal_μB": {"V": 0.65}}, "structure": {"cell": {"a": 7.769, "b": 4.975, "c": 9.345, "beta": 111.34}, "sites": [["Ba", "2e", 0, 0.172, 0.25], ["V", "4g", 0.3082, 0.262, 0.6537], ["V", "4g", 0.4315, 0.2489, 0.0495], ["O", "2f", 0.5, 0.4522, 0.25], ["O", "4g", 0.1092, 0.3613, 0.6532], ["O", "4g", 0.2375, 0.0855, 0.057], ["O", "4g", 0.3321, 0.4069, 0.4664], ["O", "4g", 0.418, 0.0804, 0.8545]], "relaxed_in": "r²SCAN+U (U = 1 eV on V)", "starting_structure": "a measured one from the Crystallography Open Database", "slab": {"atoms": 168, "thickness_A": 21.7, "surface_cell": {"a": 9.34, "b": 9.95, "gamma": 90.0}}}, "ground_state": {"method": "r²SCAN+U", "program": "dft", "energy_above_hull_meV_per_atom": 7, "magnetic_order": "antiferromagnetic"}, "notes_on_the_results": {"notes": ["In HSE06 the crystal and the slab may have their open shells in different states, so its band edges are less sure.", "The remaining notes are on the crystal's structure and ground state.", "Learned potentials relaxed some other structures of this formula and put them higher, and DFT didn't calculate them, so one may still be lower."]}, "run_times": {"this_property": ["The learned potential PET-OMat, first guess at the structure, which DFT may not use (56 atoms): 12 s on 4 vCPUs (AMD EPYC).", "The learned potential PET-OMat, screening and relaxations of candidate slabs, 6 runs: from 11 s (at most 96 atoms) to 20 min (at most 200 atoms, 11 faces) on 16 vCPUs (AMD EPYC), summing to 34 min.", "r²SCAN+U relaxation in a fixed cell, 6 runs (spin-polarised): from 12 min (56 atoms, 36 k-points, 7 steps) to 37 min (112 atoms, 4 k-points, cell with vacuum, 8 steps) on 16 vCPUs (AMD EPYC), summing to 2.1 h.", "r²SCAN+U relaxation in a fixed cell, 4 runs (spin-polarised, cell with vacuum): from 39 min (168 atoms, 4 k-points, 6 steps) to 12 h (280 atoms, 6 k-points, 7 steps) on 32 vCPUs, summing to 15 h.", "r²SCAN+U single point, 6 runs (spin-polarised): from 60 s (56 atoms, 36 k-points) to 7.3 min (112 atoms, 4 k-points, cell with vacuum) on 16 vCPUs (AMD EPYC), summing to 17 min.", "r²SCAN+U single point, 6 runs (spin-polarised, cell with vacuum): from 7.0 min (112 atoms, 9 k-points) to 55 min (280 atoms, 6 k-points) on 32 vCPUs (AMD EPYC), summing to 2.7 h.", "r²SCAN+U single point with band energies, 2 runs (bands at 14 k-points, spin-polarised, cell with vacuum): 78 min (168 atoms, 9 k-points) and 5.9 h (280 atoms, 6 k-points) on 32 vCPUs (Intel Xeon).", "r²SCAN+U single point with band energies (56 atoms, 20 k-points, bands at 1 k-point, spin-polarised): 47 s on 16 vCPUs (AMD EPYC).", "HSE06 single point with band energies (56 atoms, 12 k-points, bands at 2 k-points, spin-polarised): 12 min on 32 vCPUs (AMD EPYC).", "HSE06 single point, 2 runs (112 atoms, 4 k-points, spin-polarised, cell with vacuum): 1.9 to 4.1 h each on 32 vCPUs.", "HSE06 single point, out of memory (168 atoms, 4 k-points, spin-polarised, cell with vacuum): 83 s on 16 vCPUs (AMD EPYC).", "r²SCAN+U single point with band energies, out of memory (168 atoms, 9 k-points, bands at 14 k-points, spin-polarised, cell with vacuum): 44 min on 32 vCPUs (Intel Xeon).", "Together these used 1053 vCPU-hours.", "These runs were for 3 cuts of its faces together."]}}